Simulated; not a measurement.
{"formula": "PtVS2", "space_group": "P6_3/mmc", "property": "Bader charges", "method": {"name": "r²SCAN, with Bader's analysis of the density", "program": "our DFT code", "known_error": "In our tests on over 100 crystals, our DFT code's and VASP's mean charges of an element differed by 0.01 e in the median, and by about 0.3 e at most, in perchlorates, where our DFT code's match a calculation with all the electrons."}, "notes": ["A Bader charge is not an oxidation state: in a salt it's usually smaller, and in an alloy it also counts how the atoms share the space.", "Our own script averages the atoms' charges, and gives any maximum of the density on a bond between two like atoms of a non-metal or metalloid to those atoms.", "Electrons between the atoms, as in an electride, count as an atom's unless the density has a maximum there.", "The values leave out spin–orbit coupling."], "structure": {"cell": {"a": 3.097, "c": 14.944}, "sites": [["Pt", "2a", 0, 0, 0], ["V", "2c", "1/3", "2/3", 0.25], ["S", "4e", 0, 0, 0.1522]], "relaxed_in": "r²SCAN", "starting_structure": "a calculated one from the Alexandria database"}, "values": {"mean_charges_e": {"Pt": 0.13, "V": 1.38, "S": -0.75}, "mean_basin_volumes_Å3": {"Pt": 19.9, "V": 8.7, "S": 16.7}}, "ground_state": {"method": "r²SCAN", "program": "our DFT code", "energy_above_hull_meV_per_atom": 128, "magnetic_order": "none"}, "run_times": {"this_property": ["Our DFT code, r²SCAN single point with Bader charges (8 atoms, 1,024 k-points): 18 s on 4 vCPUs (AMD EPYC)."]}}